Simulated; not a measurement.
{"material": "amorphous Ge₁₁Te₈₉", "nominal_atomic_percent": {"Ge": 11.0, "Te": 89.0}, "how_its_cells_were_made": "A learned potential (a NEP) cooled 6 melts of about 100 atoms (starting temperature 1200 K) at 0.7 K/ps, under 0.3 GPa, and another, PET-MAD, annealed them. VASP, in r²SCAN+rVV10 without spin, then relaxed each glass's atoms and volume at 0 K. The melts were cooled under a load, which was chosen to bring six trial glasses near their measured densities. So fast a quench leaves more disorder than a real glass has, and the composition may really crystallise or unmix.", "cell": "Number 6 of 6. One cell's values scatter about the glass's.", "atoms_in_the_cell": {"Ge": 11, "Te": 89}, "structure": {"method": "A learned potential's quench, last relaxed in r²SCAN+rVV10 by our DFT code.", "cubic_cell_side_angstrom": 15.426, "positions_angstrom": {"Ge": [[12.02, 4.9, 8.59], [5.62, 13.86, 0.66], [5.38, 4.9, 11.47], [11.32, 8.18, 10.11], [8.2, 2.6, 0.2], [11.05, 7.93, 3.36], [8.93, 12.11, 14.97], [2.48, 3.2, 6.95], [14.76, 7.55, 8.52], [15.42, 11.18, 10.01], [14.17, 5.53, 3.07]], "Te": [[7.86, 0.91, 9.25], [14.4, 15.23, 15.05], [13.94, 8.44, 10.99], [4.67, 0.33, 2.13], [12.91, 9.65, 4.18], [7.35, 3.2, 11.98], [8.44, 10.79, 1.79], [8.5, 8.38, 9.36], [14.24, 5.72, 12.41], [2.38, 9.36, 7.44], [5.7, 8.69, 9.18], [3.18, 9.43, 0.28], [12.29, 7.27, 7.49], [0.75, 1.26, 7.2], [6.65, 12.27, 8.59], [8.26, 10.52, 12.94], [10.21, 8.38, 1.0], [9.44, 14.66, 10.75], [0.32, 13.61, 8.96], [3.65, 12.93, 14.56], [2.8, 1.76, 0.66], [13.93, 2.96, 13.4], [1.28, 14.81, 1.03], [2.16, 7.95, 11.41], [12.76, 10.76, 13.18], [5.26, 5.1, 8.81], [4.49, 15.2, 5.83], [6.59, 12.81, 2.81], [7.75, 6.63, 5.78], [3.96, 12.85, 7.24], [5.25, 11.68, 12.65], [2.99, 6.69, 0.16], [15.35, 11.35, 1.2], [5.44, 8.79, 6.3], [7.63, 14.36, 14.51], [0.48, 11.97, 12.81], [8.54, 1.72, 2.62], [12.64, 11.24, 1.91], [0.4, 3.67, 0.01], [2.76, 3.48, 4.34], [10.63, 8.99, 12.92], [4.57, 9.22, 3.02], [8.81, 5.16, 0.03], [14.22, 3.66, 9.43], [15.35, 6.1, 5.33], [11.59, 5.39, 3.31], [9.46, 13.47, 6.43], [9.33, 11.11, 9.33], [13.07, 6.89, 14.7], [4.93, 2.49, 7.79], [8.33, 5.13, 9.57], [11.95, 2.48, 10.95], [0.84, 11.04, 3.82], [12.13, 15.18, 10.32], [4.12, 5.82, 4.56], [7.77, 0.25, 6.46], [2.06, 2.68, 10.72], [6.17, 7.2, 12.46], [2.35, 0.35, 12.36], [2.81, 10.3, 10.05], [10.35, 1.5, 14.38], [11.25, 14.14, 4.46], [14.95, 7.31, 1.32], [6.06, 13.84, 11.02], [12.71, 11.98, 10.1], [14.96, 9.98, 7.38], [7.04, 10.98, 5.91], [3.56, 11.76, 3.42], [10.98, 15.39, 1.19], [5.69, 6.3, 15.02], [1.07, 9.24, 13.62], [1.5, 5.1, 8.43], [1.81, 0.03, 4.98], [10.32, 3.48, 7.18], [11.89, 10.93, 7.69], [3.03, 4.43, 12.6], [6.06, 2.01, 14.26], [11.59, 4.06, 14.86], [1.96, 7.75, 4.28], [12.32, 2.74, 5.37], [6.52, 3.61, 3.17], [8.03, 5.92, 2.81], [3.05, 13.97, 9.65], [14.61, 3.03, 2.36], [9.57, 8.61, 5.47], [13.12, 0.14, 5.89], [11.46, 13.06, 14.69], [15.18, 14.91, 12.27], [10.85, 5.59, 10.91]]}}, "density": {"method": "The volume that VASP's r²SCAN+rVV10 gave after the learned potential's quench.", "known_error": "It was about 4% under the measured density in 32 chalcogenide glasses and films.", "g_per_cm3": 5.5}, "thermal_conductivity": {"method": "Calculated by the harmonic theory of Allen and Feldman, in r²SCAN+rVV10 without spin, by our plane-wave PAW DFT code. That relaxed the cell's atoms again at its volume, to 0.003 eV/Å, and found its force constants by perturbation theory, at 300 eV and Γ. They were interpolated to 4×4×4 wavevectors. The long-ranged forces of the Born charges are left out in this cell, where the filled and empty levels at that k-point, which may be a defect's, lie within 0.5 eV, and the levels there are smeared by 0.05 eV. A mode's diffusivity sums its couplings to the others by the heat flux, and we gave that sum's delta function a Gaussian's standard deviation of 0.25 meV, which is four spacings of the lower half of the modes. The modes have Bose–Einstein statistics, and the structure is frozen at every temperature. Anharmonicity, the long free paths of sound waves, any electrons' heat and a film's interfaces are left out.", "known_error": "It usually reads low, and it failed its check on changes. For about 35 chalcogenide glasses and films at room temperature, it gave a median of about 0.75 of the measured value, and 0.6 to 1.15 for eight in ten. Most bulk selenides read about 0.7, as did Ge₂Sb₂Te₅, the best-measured film, while one laboratory's films and two Te-rich glasses mostly read high. It followed the changes among bulk Ge–Ga–Se glasses, but among like tellurides it did worse than assuming none. Other temperatures are unchecked, and many such glasses soften or crystallise below 600 K.", "cautions": ["Some of these results are doubtful; see the notes after them."], "at_300_k_w_per_m_k": 0.132, "along_x_y_and_z_at_300_k_w_per_m_k": [0.148, 0.135, 0.113], "by_temperature_w_per_m_k": {"100 K": 0.126, "150 K": 0.13, "200 K": 0.131, "250 K": 0.132, "300 K": 0.132, "400 K": 0.132, "500 K": 0.132, "600 K": 0.133}, "notes_on_the_results": {"cautions": ["In this cell, some interpolated modes away from Γ are imaginary, and are left out."]}}, "run_times": ["r²SCAN+rVV10 relaxation, perturbation theory and Allen–Feldman sums in our DFT code (100 atoms): 3,487 s on 16 vCPUs (AMD EPYC)."]}